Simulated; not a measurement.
{"series": "Capture at the levels of Mg_Si–S_O in α-quartz SiO₂", "what_changes": "the charge", "about": "These values are gathered from the members' own records, and the series may have further members that aren't given here. A pair of members is compared in the methods that have both. The methods disagree on it if two put it in opposite orders, each by more than any stated margin, and it's otherwise too close to tell if one is within that margin. Signs are counted likewise. A percentage is null where the mean size is within the margin. Agreement between methods doesn't show that they're right.", "quantities": [{"quantity": "the level above the valence band, in eV", "methods_and_checks": ["DFT, in supercells of 120 to 224 sites, with the screened hybrid HSE06, r²SCAN with 1/ε∞ of exact exchange (DD-r²SCAN), the middle-range hybrid HISS and plain r²SCAN. Each has its own band edges and its own curves, along the line between the two charges' minima. A small v is a vacancy. HSE06's levels passed their lab check, missing 55 measured ones, mostly in Si, Ge and GaN, by 0.13 eV on average (10% of the gap), while HISS's and r²SCAN's failed it. HSE06's differences within a host missed by 0.14 eV, nearly their own mean size, its only three in oxides were about 0.4 eV too shallow, and no gate oxide or silicon nitride was checked."], "members": [{"member": "(+3/+2)", "note": "Its own record has further notes. In Mg_Si–S_O(+3), Mg has left its site. In Mg_Si–S_O(+2), Mg has left its site. In Mg_Si–S_O(+2), S has left its site. It's outside the gap in r²SCAN. The search for starts, in HSE06 or r²SCAN, met a state well under its own lowest Mg_Si–S_O(+3), at this charge or another, in which the host had rearranged further or another defect had formed. That state wasn't taken as a start.", "HSE06": 0.73, "DD-r²SCAN": 2.5, "HISS": 1.4, "r²SCAN": -0.09}, {"member": "(+2/+1)", "note": "+1 is never the stable charge. Its own record has further notes. In Mg_Si–S_O(+2), Mg has left its site. In Mg_Si–S_O(+2), S has left its site. In Mg_Si–S_O(+1), Mg has left its site.", "HSE06": 2.57, "DD-r²SCAN": 4.15, "HISS": 3.25, "r²SCAN": 1.53}, {"member": "(0/-1)", "note": "Its own record has further notes. In Mg_Si–S_O(0), Mg has left its site.", "HSE06": 4.05, "DD-r²SCAN": 5.56, "HISS": 4.73, "r²SCAN": 2.94}, {"member": "(-1/-2)", "note": "Its own record has further notes.", "HSE06": 4.42, "DD-r²SCAN": 6.16, "HISS": 5.15, "r²SCAN": 3.6}], "agreement": {"margin": 0.03, "all methods": {"on_each_pair's_order": {"agree": 6, "disagree": 0}}, "DD-r²SCAN against HSE06": {"on_each_member's_sign": {"agree": 4, "disagree": 0}, "on_each_pair's_order": {"agree": 6, "disagree": 0}, "mean_difference": 1.65, "mean_absolute_difference_as_percent_of_the_mean_size": 56.1, "mean_absolute_difference_in_changes_between_members_as_percent_of_their_mean_size": 7.5}, "HISS against HSE06": {"on_each_member's_sign": {"agree": 4, "disagree": 0}, "on_each_pair's_order": {"agree": 6, "disagree": 0}, "mean_difference": 0.69, "mean_absolute_difference_as_percent_of_the_mean_size": 23.4, "mean_absolute_difference_in_changes_between_members_as_percent_of_their_mean_size": 1.4}, "r²SCAN against HSE06": {"on_each_pair's_order": {"agree": 6, "disagree": 0}, "mean_difference": -0.947, "mean_absolute_difference_as_percent_of_the_mean_size": 32.2, "mean_absolute_difference_in_changes_between_members_as_percent_of_their_mean_size": 8.7}}}, {"quantity": "the mean of the two charges' relaxation energies, in eV", "methods_and_checks": ["DFT, in supercells of 120 to 224 sites, with the screened hybrid HSE06, r²SCAN with 1/ε∞ of exact exchange (DD-r²SCAN), the middle-range hybrid HISS and plain r²SCAN. Each has its own band edges and its own curves, along the line between the two charges' minima. A small v is a vacancy. These missed their lab check: 20 in HSE06, mostly in GaN, were too large by 0.17 eV on average (53% of their mean), as an offset and not a factor, though changes within a host were good to 28%."], "members": [{"member": "(+3/+2)", "note": "Its own record has further notes. In Mg_Si–S_O(+3), Mg has left its site. In Mg_Si–S_O(+2), Mg has left its site. In Mg_Si–S_O(+2), S has left its site. r²SCAN's rests on an extended curve.", "HSE06": 2.25, "DD-r²SCAN": 2.4, "HISS": 2.39, "r²SCAN": 2.1}, {"member": "(+2/+1)", "note": "+1 is never the stable charge. Its own record has further notes. In Mg_Si–S_O(+2), Mg has left its site. In Mg_Si–S_O(+2), S has left its site. In Mg_Si–S_O(+1), Mg has left its site.", "HSE06": 3.02, "DD-r²SCAN": 3.46, "HISS": 3.37, "r²SCAN": 2.74}, {"member": "(0/-1)", "note": "Its own record has further notes. In Mg_Si–S_O(0), Mg has left its site.", "HSE06": 3.22, "DD-r²SCAN": 3.76, "HISS": 3.65, "r²SCAN": 2.86}, {"member": "(-1/-2)", "note": "Its own record has further notes.", "HSE06": 1.27, "DD-r²SCAN": 1.29, "HISS": 1.3, "r²SCAN": 1.2}], "agreement": {"margin": 0.03, "all methods": {"on_each_member's_sign": {"agree": 4, "disagree": 0}, "on_each_pair's_order": {"agree": 6, "disagree": 0}}, "DD-r²SCAN against HSE06": {"on_each_member's_sign": {"agree": 4, "disagree": 0}, "on_each_pair's_order": {"agree": 6, "disagree": 0}, "mean_difference": 0.287, "mean_absolute_difference_as_percent_of_the_mean_size": 11.8, "mean_absolute_difference_in_changes_between_members_as_percent_of_their_mean_size": 27.9}, "HISS against HSE06": {"on_each_member's_sign": {"agree": 4, "disagree": 0}, "on_each_pair's_order": {"agree": 6, "disagree": 0}, "mean_difference": 0.237, "mean_absolute_difference_as_percent_of_the_mean_size": 9.7, "mean_absolute_difference_in_changes_between_members_as_percent_of_their_mean_size": 21.3}, "r²SCAN against HSE06": {"on_each_member's_sign": {"agree": 4, "disagree": 0}, "on_each_pair's_order": {"agree": 6, "disagree": 0}, "mean_difference": -0.215, "mean_absolute_difference_as_percent_of_the_mean_size": 8.8, "mean_absolute_difference_in_changes_between_members_as_percent_of_their_mean_size": 15.1}}}, {"quantity": "the classical barrier to capturing an electron, in eV, where the level is in the gap and the curves give one under 2.5", "methods_and_checks": ["DFT, in supercells of 120 to 224 sites, with the screened hybrid HSE06, r²SCAN with 1/ε∞ of exact exchange (DD-r²SCAN), the middle-range hybrid HISS and plain r²SCAN. Each has its own band edges and its own curves, along the line between the two charges' minima. A small v is a vacancy. These missed their lab check: half of 16 in HSE06 were 0.12 to 2.3 eV where the measured activation energy is under 0.09, so a high one doesn't show that the real capture is slow."], "members": [{"member": "(+3/+2)", "note": "Its own record has further notes. In Mg_Si–S_O(+3), Mg has left its site. In Mg_Si–S_O(+2), Mg has left its site. In Mg_Si–S_O(+2), S has left its site. HSE06's is over 2.5."}, {"member": "(+2/+1)", "note": "+1 is never the stable charge. Its own record has further notes. In Mg_Si–S_O(+2), Mg has left its site. In Mg_Si–S_O(+2), S has left its site. In Mg_Si–S_O(+1), Mg has left its site. HSE06's is not found, as the level stops moving."}, {"member": "(0/-1)", "note": "Its own record has further notes. In Mg_Si–S_O(0), Mg has left its site. HSE06's, DD-r²SCAN's and HISS's rest on an extended curve.", "HSE06": 0.02, "HISS": 0.03, "r²SCAN": 0.01}, {"member": "(-1/-2)", "note": "Its own record has further notes."}]}, {"quantity": "the classical barrier to capturing a hole, in eV, where the level is in the gap and the curves give one under 2.5", "methods_and_checks": ["DFT, in supercells of 120 to 224 sites, with the screened hybrid HSE06, r²SCAN with 1/ε∞ of exact exchange (DD-r²SCAN), the middle-range hybrid HISS and plain r²SCAN. Each has its own band edges and its own curves, along the line between the two charges' minima. A small v is a vacancy. These missed their lab check: half of 16 in HSE06 were 0.12 to 2.3 eV where the measured activation energy is under 0.09, so a high one doesn't show that the real capture is slow."], "members": [{"member": "(+3/+2)", "note": "Its own record has further notes. In Mg_Si–S_O(+3), Mg has left its site. In Mg_Si–S_O(+2), Mg has left its site. In Mg_Si–S_O(+2), S has left its site.", "DD-r²SCAN": 0.0}, {"member": "(+2/+1)", "note": "+1 is never the stable charge. Its own record has further notes. In Mg_Si–S_O(+2), Mg has left its site. In Mg_Si–S_O(+2), S has left its site. In Mg_Si–S_O(+1), Mg has left its site.", "HSE06": 0.02, "HISS": 0.0}, {"member": "(0/-1)", "note": "Its own record has further notes. In Mg_Si–S_O(0), Mg has left its site. HSE06's rests on an extended curve.", "HSE06": 0.0}, {"member": "(-1/-2)", "note": "Its own record has further notes. HSE06's is over 2.5."}]}]}